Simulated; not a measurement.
{"material": "amorphous SiO₂/largely crystalline HfO₂ with an oxide layer of 75% Ge and 25% Nb", "family": "dipole layers between amorphous silica and largely crystalline hafnia", "design": {"dopant": "Nb", "codopant": "Ge", "share": 75}, "added_cations_1e14_per_cm2": {"Ge": 5.44, "Nb": 1.81}, "method": "Learned potentials made this structure. NEP89 quenched the two films, and PET-MAD relaxed them, and then, with every mass set to 25 u, melted the middle of the stack at 5000 K, held it at 3200 K for 4.5 ps, cooled it to 1400 K in 9 ps and then to 100 K, and relaxed it. r²SCAN at 500 eV (PAW, Γ point, dipole correction) then relaxed it for up to 12 steps, towards 0.12 eV/Å. Atoms tagged 0 stayed where the potentials put them, and those tagged 2 moved as one body. The undoped stacks' and crystalline oxides' values were calculated beforehand in the DFT code, with the same PAW files. A threshold shift is the vacuum step of a blank, which is the same stack with a layer of HfO₂, less this stack's.", "check_against_measurements": "This method missed its check: for six elements, differences between mean shifts were 0.32 V off, where 0.25 was allowed and predicting no change gives 0.44. That supports a large change's direction, and not its size. The other quantities are unchecked. No measured shift was compared for Ge. No measured shift was compared for Nb.", "limits": "There is no silicon channel, gate metal or fixed charge, and the layer was put at the interface by hand. The potentials have no explicit long-range electrostatics. PET-MAD's energies favour large dipoles more than r²SCAN's do, so it probably exaggerates differences between layers. The slab's free faces can set its gap. The melt's height is fixed by an assumed volume for each oxide, which the added thickness mostly repeats.", "note": "This is one small glass. Its step scatters from glass to glass by 0.6 to 1.2 V, depending on the layer, so only the mean of many is a prediction. A state's shares are as the DFT code divides it among the atoms, and another division would give other shares.", "zero_of_the_shifts": "The blank only adds HfO₂ to HfO₂, which should shift nothing, yet its vacuum step lies 0.26 ± 0.05 V from that of the stack with no layer, for an unknown cause. So the zero of these shifts is unsure by about that much, and those from the blank were mostly more negative than the measured ones. This layer's mean shift is negative from the blank and positive from the stack with no layer, so the calculation doesn't show which way it moves a threshold.", "threshold_shift_of_all_cells_V": {"mean": -0.084, "standard_error": 0.078, "cells": 128, "mean_from_the_stack_with_no_layer": 0.18}, "r2SCAN": {"vacuum_step_hafnia_less_silica_eV": -2.34, "slab_gap_eV": 3.719, "highest_filled_state_shares": {"Si": 0.01, "O": 0.94, "Hf": 0.04, "Nb": 0.0, "Ge": 0.0}, "lowest_empty_state_shares": {"Si": 0.0, "O": 0.31, "Hf": 0.08, "Nb": 0.6, "Ge": 0.01}, "threshold_shift_V": 0.735, "largest_force_left_eV_per_angstrom": 0.06, "dopants": {"Ge": {"effective_coordination_number": 3.98, "oxygen_bond_angstrom": 1.753, "share_of_its_oxygens_on_Si": 0.35, "share_of_its_oxygens_on_Hf": 0.35}, "Nb": {"effective_coordination_number": 4.76, "oxygen_bond_angstrom": 1.921, "share_of_its_oxygens_on_Si": 0.0, "share_of_its_oxygens_on_Hf": 0.8}}, "Si_O_Si_bridges": 43, "oxygens_on_one_Si": 10, "O_O_bonds": 0}, "structure_from_the_learned_potentials": {"cell_angstrom": [10.5, 10.5, 29.0], "elements": "Si Si O O Si O O Si O Si Si Si O O O O Si Si O O O O Si O O O O O Si O Si O O O O O Si O Si O Si O O O O O O O O O Si O Si Si Si Si O Si O O O O O Si Si O O O O O O Si O Hf O Hf O O O O O O O O O Hf O Hf Hf O O O O O O Hf Hf O Hf Hf O O O O O O Hf Hf O Hf Hf Hf O O Hf O Hf O O Hf O Hf O O Hf Hf O Hf O O O O O O Hf O O O O Hf O Hf O O O Nb Nb Ge O O O Ge Ge O Ge O Ge O O O O O Ge O O O O O O", "tags": "0110000100011010001011010101101001010110101110000001011100011110110101012221211111212112122112121111211222211121222122222222121122211122112211111111111111111111111111111", "positions_angstrom": [[4.136, 7.156, 6.276], [5.878, 1.258, 14.262], [7.704, 3.27, 11.381], [8.192, 3.64, 8.594], [0.783, 10.255, 5.928], [3.46, 0.611, 8.96], [5.888, 6.121, 8.494], [2.733, 6.676, 10.699], [10.328, 5.417, 7.872], [1.398, 2.364, 6.421], [1.23, 7.497, 5.847], [5.955, 6.236, 14.173], [0.291, 9.226, 12.785], [1.045, 3.868, 5.997], [3.047, 2.626, 10.367], [9.166, 0.664, 8.793], [3.33, 0.616, 7.352], [4.938, 7.411, 8.891], [4.475, 5.653, 14.669], [4.761, 0.127, 6.813], [9.406, 9.703, 15.073], [6.643, 6.486, 15.651], [5.347, 4.935, 7.472], [3.022, 0.125, 11.555], [4.253, 4.158, 8.381], [2.252, 7.396, 12.082], [7.31, 9.97, 7.029], [9.508, 7.5, 9.365], [9.543, 10.022, 13.496], [4.71, 5.647, 6.156], [8.653, 3.732, 10.146], [0.608, 2.029, 7.802], [0.932, 1.259, 5.292], [1.067, 0.814, 10.062], [3.703, 7.352, 7.834], [3.131, 5.118, 10.742], [5.804, 9.42, 7.097], [5.294, 3.798, 11.0], [7.537, 8.165, 12.856], [8.168, 1.87, 6.647], [10.438, 1.586, 9.217], [9.794, 10.191, 6.524], [6.096, 2.586, 13.351], [5.072, 0.218, 13.288], [10.229, 6.869, 11.86], [0.265, 6.257, 5.403], [1.03, 7.616, 7.476], [5.348, 8.243, 6.029], [2.071, 10.156, 6.946], [5.714, 8.797, 8.601], [7.937, 3.423, 7.02], [9.986, 2.816, 10.166], [8.584, 0.428, 7.271], [2.654, 1.054, 10.283], [3.971, 3.924, 10.056], [9.048, 6.824, 10.779], [6.418, 3.913, 6.844], [10.377, 4.962, 6.31], [2.784, 7.264, 5.419], [4.147, 7.413, 10.301], [8.108, 9.706, 12.739], [8.882, 5.278, 10.442], [6.505, 5.111, 13.089], [0.256, 6.779, 8.641], [0.796, 7.672, 12.752], [6.059, 7.671, 13.358], [2.973, 2.084, 6.723], [10.019, 1.109, 13.432], [0.846, 8.879, 5.076], [7.726, 7.526, 11.366], [8.918, 4.305, 6.066], [6.381, 3.716, 12.223], [3.601, 0.346, 23.859], [10.221, 7.344, 22.396], [6.087, 2.094, 22.096], [6.983, 5.73, 20.119], [6.085, 5.593, 22.103], [2.52, 7.406, 19.804], [8.528, 7.532, 13.949], [1.896, 2.469, 18.243], [2.138, 0.612, 19.876], [4.685, 0.36, 20.278], [0.836, 9.092, 22.104], [5.154, 6.767, 20.109], [0.834, 5.595, 22.109], [0.848, 7.383, 18.17], [1.646, 9.264, 18.232], [2.308, 2.095, 23.488], [5.932, 0.205, 18.637], [8.85, 3.843, 23.864], [8.81, 2.099, 21.9], [9.916, 7.337, 16.772], [4.368, 5.931, 17.646], [3.563, 2.101, 21.904], [9.981, 0.328, 20.264], [10.221, 3.844, 22.393], [3.395, 2.285, 19.846], [5.861, 3.843, 16.516], [0.812, 0.622, 18.185], [8.58, 1.884, 19.842], [6.086, 9.093, 22.101], [2.643, 0.543, 16.759], [10.081, 3.758, 20.298], [3.562, 9.092, 21.907], [3.599, 3.844, 23.862], [8.808, 5.593, 21.908], [2.307, 5.593, 23.493], [3.102, 9.344, 19.808], [4.348, 9.291, 18.226], [8.698, 9.108, 19.654], [2.307, 9.092, 23.491], [8.708, 0.68, 16.278], [8.85, 0.346, 23.854], [8.848, 7.344, 23.866], [7.556, 9.092, 23.489], [7.699, 7.463, 20.203], [10.224, 0.344, 22.387], [6.408, 3.843, 23.914], [3.558, 5.593, 21.906], [7.558, 2.095, 23.484], [3.598, 7.343, 23.861], [4.974, 0.344, 22.39], [6.411, 0.346, 23.914], [1.158, 3.842, 23.92], [3.448, 5.625, 19.673], [7.556, 5.592, 23.491], [9.812, 4.508, 17.416], [7.517, 3.763, 17.501], [1.161, 0.345, 23.914], [1.158, 7.346, 23.924], [6.408, 7.344, 23.916], [0.263, 1.16, 16.125], [4.553, 1.83, 18.184], [10.246, 7.784, 19.801], [4.97, 3.844, 22.389], [8.81, 9.09, 21.906], [7.089, 5.752, 18.111], [1.578, 5.493, 18.361], [0.836, 2.096, 22.101], [4.971, 7.342, 22.39], [4.904, 8.43, 15.961], [5.99, 7.376, 17.323], [9.454, 10.108, 17.89], [0.702, 3.423, 14.753], [7.168, 0.677, 14.999], [0.659, 3.836, 18.814], [3.214, 9.064, 16.277], [0.793, 1.684, 14.507], [0.759, 7.113, 14.27], [7.335, 1.599, 17.871], [7.356, 0.256, 20.068], [3.677, 1.976, 16.638], [9.71, 6.983, 15.091], [2.304, 7.553, 16.56], [9.863, 3.986, 15.692], [4.766, 3.938, 20.239], [3.331, 0.142, 13.264], [2.826, 9.413, 14.414], [1.454, 6.669, 9.717], [7.56, 3.68, 19.554], [2.23, 3.952, 20.147], [8.567, 2.816, 15.916], [4.45, 4.835, 16.224], [3.17, 3.624, 16.296], [4.815, 1.437, 15.477], [9.177, 5.317, 14.886], [9.92, 2.192, 18.376], [2.41, 1.535, 13.894], [6.996, 9.014, 18.067]]}, "structure_after_r2SCAN": {"cell_angstrom": [10.5, 10.5, 29.0], "elements": "Si Si O O Si O O Si O Si Si Si O O O O Si Si O O O O Si O O O O O Si O Si O O O O O Si O Si O Si O O O O O O O O O Si O Si Si Si Si O Si O O O O O Si Si O O O O O O Si O Hf O Hf O O O O O O O O O Hf O Hf Hf O O O O O O Hf Hf O Hf Hf O O O O O O Hf Hf O Hf Hf Hf O O Hf O Hf O O Hf O Hf O O Hf Hf O Hf O O O O O O Hf O O O O Hf O Hf O O O Nb Nb Ge O O O Ge Ge O Ge O Ge O O O O O Ge O O O O O O", "tags": "0110000100011010001011010101101001010110101110000001011100011110110101012221211111212112122112121111211222211121222122222222121122211122112211111111111111111111111111111", "positions_angstrom": [[4.136, 7.156, 6.276], [5.969, 1.292, 14.065], [7.72, 3.264, 11.35], [8.192, 3.64, 8.594], [0.783, 10.255, 5.928], [3.46, 0.611, 8.96], [5.888, 6.121, 8.494], [2.745, 6.649, 10.674], [10.328, 5.417, 7.872], [1.398, 2.364, 6.421], [1.23, 7.497, 5.847], [5.934, 6.357, 13.928], [0.351, 9.275, 12.496], [1.045, 3.868, 5.997], [3.012, 2.624, 10.361], [9.166, 0.664, 8.793], [3.33, 0.616, 7.352], [4.938, 7.411, 8.891], [4.448, 5.747, 14.365], [4.761, 0.127, 6.813], [9.584, 9.837, 14.788], [6.59, 6.511, 15.425], [5.347, 4.935, 7.472], [3.027, 0.065, 11.446], [4.253, 4.158, 8.381], [2.273, 7.367, 12.051], [7.31, 9.97, 7.029], [9.52, 7.522, 9.347], [9.648, 10.125, 13.198], [4.71, 5.647, 6.156], [8.675, 3.739, 10.128], [0.608, 2.029, 7.802], [0.932, 1.259, 5.292], [1.047, 0.798, 10.049], [3.703, 7.352, 7.834], [3.14, 5.097, 10.741], [5.804, 9.42, 7.097], [5.308, 3.77, 10.91], [7.536, 8.3, 12.705], [8.168, 1.87, 6.647], [10.433, 1.588, 9.207], [9.794, 10.191, 6.524], [6.064, 2.722, 13.317], [5.183, 0.296, 13.033], [10.204, 6.862, 11.856], [0.265, 6.257, 5.403], [1.03, 7.616, 7.476], [5.348, 8.243, 6.029], [2.071, 10.156, 6.946], [5.714, 8.797, 8.601], [7.937, 3.423, 7.02], [10.01, 2.831, 10.154], [8.584, 0.428, 7.271], [2.629, 1.057, 10.243], [3.955, 3.906, 10.028], [9.051, 6.829, 10.745], [6.418, 3.913, 6.844], [10.377, 4.962, 6.31], [2.784, 7.264, 5.419], [4.154, 7.397, 10.298], [8.186, 9.802, 12.497], [8.887, 5.286, 10.418], [6.52, 5.228, 12.876], [0.256, 6.779, 8.641], [0.814, 7.721, 12.638], [6.034, 7.81, 13.155], [2.973, 2.084, 6.723], [10.148, 1.201, 13.086], [0.846, 8.879, 5.076], [7.729, 7.561, 11.27], [8.918, 4.305, 6.066], [6.385, 3.777, 12.125], [3.737, 0.422, 23.511], [10.357, 7.42, 22.048], [6.223, 2.17, 21.748], [7.142, 5.782, 19.785], [6.221, 5.67, 21.755], [2.654, 7.472, 19.508], [8.426, 7.722, 13.909], [2.062, 2.544, 17.887], [2.26, 0.689, 19.546], [4.814, 0.421, 19.938], [0.972, 9.168, 21.755], [5.303, 6.825, 19.714], [0.97, 5.671, 21.761], [0.955, 7.426, 17.913], [1.761, 9.31, 17.935], [2.444, 2.171, 23.14], [6.067, 0.277, 18.287], [8.986, 3.919, 23.516], [8.946, 2.176, 21.552], [9.905, 7.461, 16.644], [4.424, 5.923, 17.344], [3.699, 2.177, 21.556], [10.1, 0.404, 19.932], [10.357, 3.92, 22.044], [3.53, 2.352, 19.513], [5.899, 3.87, 16.204], [0.96, 0.692, 17.853], [8.7, 1.956, 19.489], [6.222, 9.169, 21.752], [2.721, 0.565, 16.506], [10.216, 3.863, 19.958], [3.698, 9.168, 21.559], [3.735, 3.92, 23.514], [8.944, 5.669, 21.559], [2.443, 5.669, 23.144], [3.217, 9.415, 19.494], [4.482, 9.296, 17.94], [8.822, 9.181, 19.305], [2.443, 9.168, 23.143], [8.858, 0.807, 15.974], [8.986, 0.423, 23.506], [8.984, 7.42, 23.518], [7.692, 9.168, 23.14], [7.827, 7.529, 19.834], [10.36, 0.42, 22.039], [6.544, 3.919, 23.565], [3.694, 5.669, 21.558], [7.694, 2.171, 23.136], [3.734, 7.419, 23.512], [5.11, 0.421, 22.041], [6.547, 0.422, 23.565], [1.294, 3.918, 23.571], [3.56, 5.684, 19.344], [7.692, 5.669, 23.142], [10.046, 4.585, 17.061], [7.578, 3.863, 17.135], [1.297, 0.421, 23.566], [1.294, 7.422, 23.575], [6.544, 7.42, 23.568], [0.388, 1.363, 15.791], [4.664, 1.898, 17.864], [10.386, 7.865, 19.558], [5.106, 3.92, 22.04], [8.946, 9.166, 21.557], [7.19, 5.815, 17.781], [1.722, 5.56, 18.075], [0.972, 2.172, 21.752], [5.107, 7.418, 22.042], [4.967, 8.463, 15.692], [6.012, 7.447, 17.113], [9.587, 10.213, 17.567], [0.729, 3.574, 14.278], [7.316, 0.744, 14.712], [0.799, 3.89, 18.476], [3.281, 9.084, 16.037], [0.9, 1.827, 14.154], [0.734, 7.296, 14.194], [7.465, 1.693, 17.55], [7.475, 0.327, 19.723], [3.749, 2.001, 16.331], [9.67, 7.147, 14.956], [2.385, 7.558, 16.316], [9.968, 4.113, 15.331], [4.904, 3.999, 19.908], [3.444, 0.188, 13.102], [2.878, 9.457, 14.198], [1.454, 6.639, 9.711], [7.708, 3.761, 19.198], [2.36, 4.0, 19.823], [8.668, 2.944, 15.587], [4.5, 4.881, 15.886], [3.262, 3.619, 15.861], [4.943, 1.255, 15.334], [9.164, 5.474, 14.696], [10.071, 2.264, 18.055], [2.571, 1.626, 13.716], [7.113, 9.095, 17.735]]}, "run_times": ["melt and quench of 2 cells with the learned potential PET-MAD, 64 runs (169 atoms): 3,325 to 6,371 s each on 4 vCPUs (AMD EPYC, Intel Xeon).", "r²SCAN relaxation, 128 runs (169 atoms): 109 to 1,990 s each on 16 vCPUs (AMD EPYC, Intel Xeon).", "HSE06 single point, 4 runs (169 atoms): 419 to 728 s each on 16 vCPUs (AMD EPYC, Intel Xeon)."]}